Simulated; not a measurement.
{"formula": "ReTc", "space_group": "P-6m2", "property": "optical response and colour of a metal", "method": {"name": "r²SCAN", "program": "dft", "known_error": "In our tests on 21 metals, its reflectance near 633 nm missed the measured one by 4 percentage points in the median, but by 19 to 28 in copper, TiN and AuAl₂, and in an earlier test by 38 in VN."}, "notes": ["The spectrum is that of independent particles, without local fields or spin–orbit coupling. The free electrons' damping isn't calculated, but taken as 0.1 eV. The transitions between bands are smeared by 0.1 eV, and their lifetimes, which would smooth peaks and dips, are left out.", "A reflectance is a flat surface's at normal incidence, and the colour is that of its mirror reflection in daylight. They and ε are means over polarisations. The film is free-standing and has that mean ε, and the sunlight is AM1.5G. The sphere is far smaller than the wavelength, and a value for a range is a mean over photon energy.", "The lowest plasmon is taken as the first energy at which ε₁ rises through zero with an ε₂ under 2, or under 5 if that zero is sharp. The strongest peak of energy loss can lie far higher. Over 8 eV ε₁ often grazes zero, so the plasmon can be many eV wide, and another zero could have counted. Its energy hasn't been tested against measurement."], "values": {"unscreened_plasma_energy_of_free_electrons_eV": 7.46, "least_unscreened_plasma_energy_over_polarisations_eV": 7.28, "polarisation_of_plasmon_and_onset": "none, as they are those of the mean ε", "lowest_plasmon_eV": 10.8, "interband_onset_eV": null, "reflectance_percent": {"450 nm": 61, "550 nm": 60, "633 nm": 59, "650 nm": 59}, "permittivity_at_633_nm": {"ε1": 2.0, "ε2": 29}, "interband_ε2": {"0.5 eV": 136, "0.75 eV": 68, "1 eV": 39, "1.25 eV": 29, "1.5 eV": 28, "2 eV": 29, "3 eV": 29, "5 eV": 18}, "colour_CIELAB": {"L*": 82, "a*": 0, "b*": -1, "C*": 1}, "sunlight_absorbed_by_an_opaque_piece_percent": 32, "daylight_through_a_10_nm_film_percent": 13, "width_of_hyperbolic_range_eV": 0.0, "absorption_of_a_small_sphere_in_water_um2_per_um3": {"400 to 700 nm": 8.3, "700 to 1350 nm": 3.7}, "mean_interband_ε2_from_800_to_2500_nm": 52}, "structure": {"cell": {"a": 2.746, "c": 4.429}, "sites": [["Re", "1a", 0, 0, 0], ["Tc", "1d", "1/3", "2/3", 0.5]], "relaxed_in": "r²SCAN", "starting_structure": "a calculated one from the Materials Project"}, "ground_state": {"method": "r²SCAN", "program": "dft", "energy_above_hull_meV_per_atom": 2, "magnetic_order": "none"}, "notes_on_the_results": {"notes": ["The free electrons' plasma energy is 7.46 eV (7.3 across c and 7.8 along c). The mean ε₁ first rises through zero at 1.85 eV, but with an ε₂ of 28 that is too damped to count as a plasmon. The lowest zero that is sharp, or has little loss, is the plasmon at 10.80 eV.", "Up to 8 eV, the mean ε₂ of the transitions between bands has a local peak of 31 at 4.2 eV. It is already over 1 at 0.3 eV, the lowest energy that is looked at, so no onset is given. A clear window, in which it stays under 1 just above the plasmon, is looked for only where the plasmon lies under 5 eV.", "At 633 nm, by axis, ε is 7.5 + 29i across c and −8.8 + 30i along c. Depending on the polarisation, it reflects 56% across c and 66% along c, a contrast of 9 points by the unrounded values.", "The absorption of a small sphere of it in water has no strong, clear peak between 0.5 and 5 eV, but rises to 24 μm² per μm³ by 5 eV. The sphere's plasmon needs ε₁ near −3.5 and a small ε₂.", "From 1.68 eV to 2.82 eV, ε₁ is negative for one polarisation and positive for another, and that is the widest of several such stretches. But to count as hyperbolic it has to be larger in size than ε₂ in both, and no such range is 0.05 eV wide. Within that stretch it comes nearest at 2.16 eV, where ε is 10 + 32i across c and −8.2 + 27i along c."]}, "run_times": {"this_property": ["r²SCAN single point with independent-particle optics (2 atoms, 2,560 k-points, 37 bands, k·p interpolation between the k-points): 18 s on 4 vCPUs (AMD EPYC)."]}}